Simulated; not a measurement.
{"formula": "HoCoC", "space_group": "P4_2/mmc", "property": "electric field gradients and quadrupole couplings", "method": {"name": "r²SCAN", "program": "our DFT code", "known_error": "In our tests on 74 crystals, none a known magnet or with a U, 83 quadrupole couplings lay typically 10% from the measured ones, but small ones can be far off, and in four salts with nearly degenerate d orbitals Fe's Mössbauer splittings were mostly 1.6 to 3 times too large."}, "notes": ["The gradients are for atoms at rest. Vzz is the tensor's principal value of largest size. A coupling is the size of eQVzz/h, for the isotope's tabulated quadrupole moment Q (Stone, IAEA, INDC(NDS)-0833, 2021).", "The gradients are those of the magnetic state, whose order, uneven filling of the orbitals or slight distortion can give a site a gradient or an asymmetry that the structure's symmetry forbids. Where it makes a site's atoms differ, the largest is given. An NQR line leaves out the hyperfine field of that order, which would split it.", "In our tests on five metals of lanthanides with 4f in the core, each relaxed in both codes, our DFT code's and VASP's gradients at atoms other than the lanthanide and Pt differed by up to a quarter, and small ones and their asymmetries by more.", "Any hyperfine field from the 4f moments of Ho is left out.", "The remaining notes are on the crystal's structure and ground state.", "Ho is calculated as trivalent, with its 4f electrons held in the core, so their moment and levels are left out. Its PAW file is pslibrary's, regenerated with an added f projector that was set by agreement with VASP.", "r²SCAN can give a metal moments that are too large, or that the real one lacks, and can choose the wrong order."], "caution": "Some of these results are doubtful; see the notes after them.", "values": {"sites": {"Ho": {"Vzz_1e21_V_per_m2": null}, "Co": {"Vzz_1e21_V_per_m2": -12.1, "asymmetry": 0.09, "Vzz_axis": "at right angles to c (towards a neighbouring C)", "isotope": "59Co", "quadrupole_coupling_size_MHz": 123, "highest_NQR_line_MHz": 26.3}, "C": {"Vzz_1e21_V_per_m2": -2.65, "asymmetry": 0.05}}}, "structure": {"cell": {"a": 3.619, "c": 6.843}, "sites": [["Ho", "2e", 0, 0, 0.25], ["Co", "2b", 0.5, 0.5, 0], ["C", "2c", 0, 0.5, 0]], "relaxed_in": "r²SCAN", "starting_structure": "a calculated one from the Materials Project"}, "ground_state": {"method": "r²SCAN", "program": "our DFT code", "energy_above_hull_meV_per_atom": 0, "magnetic_order_without_4f_moments": "antiferromagnetic"}, "notes_on_the_results": {"notes": ["In 10²¹ V/m², Vzz comes out as −8.72 (asymmetry 0.06) at Ho. That isn't given as a value, since the 4f electrons are frozen as a round shell, which leaves out their own gradient.", "Among the atoms of Co, Vzz lies along 2 different directions.", "By Löwdin's projections, Co's d orbitals hold 7.64 electrons, and dxy + dx²−y² − (dxz + dyz)/2 − dz² is +0.40, with z along the axis of Vzz. These counts move charge from anions to cations, so they compare only between sites with like neighbours, and to about 0.03 electron. A positive imbalance makes Vzz more positive, but uneven p orbitals, which aren't counted, often outweigh it.", "At C, a coarser mesh of k-points may change the gradient by up to a quarter, or by 0.04 × 10²¹ V/m² where it is small."]}, "run_times": {"this_property": ["Our DFT code, r²SCAN single point with electric field gradients, 2 runs (24 atoms, spin-polarised): 30 s (245 k-points) and 38 s (600 k-points) on 16 vCPUs (AMD EPYC).", "Our DFT code, r²SCAN single point (24 atoms, 245 k-points, spin-polarised): 35 s on 16 vCPUs (AMD EPYC).", "Together these used 27 vCPU-minutes."]}}